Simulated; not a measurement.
{"formula": "Zr2BC", "space_group": "Cmcm", "property": "optical response and colour of a metal", "method": {"name": "r²SCAN", "program": "dft", "known_error": "In our tests on 21 metals, its reflectance near 633 nm missed the measured one by 4 percentage points in the median, but by 19 to 28 in copper, TiN and AuAl₂, and in an earlier test by 38 in VN."}, "notes": ["The spectrum is that of independent particles, without local fields or spin–orbit coupling. The free electrons' damping isn't calculated, but taken as 0.1 eV. The transitions between bands are smeared by 0.1 eV, and their lifetimes, which would smooth peaks and dips, are left out.", "A reflectance is a flat surface's at normal incidence, and the colour is that of its mirror reflection in daylight. They and ε are means over polarisations. The film is free-standing and has that mean ε, and the sunlight is AM1.5G. The sphere is far smaller than the wavelength, and a value for a range is a mean over photon energy.", "The lowest plasmon is taken as the first energy at which ε₁ rises through zero with an ε₂ under 2, or under 5 if that zero is sharp. The strongest peak of energy loss can lie far higher. Over 8 eV ε₁ often grazes zero, so the plasmon can be many eV wide, and another zero could have counted. Its energy hasn't been tested against measurement."], "structure": {"cell": {"a": 3.428, "b": 19.278, "c": 3.269}, "sites": [["Zr", "4c", 0, 0.0702, 0.25], ["Zr", "4c", 0, 0.3076, 0.25], ["B", "4c", 0, 0.4755, 0.25], ["C", "4c", 0, 0.1889, 0.25]], "relaxed_in": "r²SCAN", "starting_structure": "a calculated one from the Alexandria database"}, "values": {"unscreened_plasma_energy_of_free_electrons_eV": 3.73, "least_unscreened_plasma_energy_over_polarisations_eV": 2.9, "polarisation_of_plasmon_and_onset": "along c", "lowest_plasmon_eV": 19.77, "interband_onset_eV": null, "reflectance_percent": {"450 nm": 42, "550 nm": 42, "633 nm": 45, "650 nm": 46}, "permittivity_at_633_nm": {"ε1": 6.3, "ε2": 16}, "interband_ε2": {"0.5 eV": 20, "0.75 eV": 14, "1 eV": 11, "1.25 eV": 13, "1.5 eV": 17, "2 eV": 15, "3 eV": 13, "5 eV": 8.9}, "colour_CIELAB": {"L*": 72, "a*": 2, "b*": 1, "C*": 2}, "sunlight_absorbed_by_an_opaque_piece_percent": 53, "daylight_through_a_10_nm_film_percent": 29, "width_of_hyperbolic_range_eV": 0.05, "absorption_of_a_small_sphere_in_water_um2_per_um3": {"400 to 700 nm": 13, "700 to 1350 nm": 6.0}, "mean_interband_ε2_from_800_to_2500_nm": 14}, "ground_state": {"method": "r²SCAN", "program": "dft", "energy_above_hull_meV_per_atom": 66, "magnetic_order": "none"}, "notes_on_the_results": {"notes": ["The free electrons' plasma energy is 3.73 eV (3.5 along a, 2.9 along b and 4.6 along c). The plasmon is given for light polarised along c, where the crystal conducts best. That polarisation's ε₁ first rises through zero at 1.10 eV, but with an ε₂ of 11 that is too damped to count as a plasmon. The lowest zero that is sharp, or has little loss, is the plasmon at 19.77 eV.", "Up to 8 eV, the mean ε₂ of the transitions between bands has a local peak of 19 at 1.6 eV. For light polarised along c, the ε₂ of the transitions between bands is already over 1 at 0.3 eV, the lowest energy that is looked at, so no onset is given. A clear window, in which it stays under 1 just above the plasmon, is looked for only where the plasmon lies under 5 eV.", "At 633 nm, depending on the polarisation, it reflects 44% along a, 50% along b and 42% along c, a contrast of 8 points.", "The absorption of a small sphere of it in water has no strong, clear peak between 0.5 and 5 eV, but rises to 43 μm² per μm³ by 5 eV. The sphere's plasmon needs ε₁ near −3.5 and a small ε₂.", "From 0.75 eV to 0.80 eV the crystal is hyperbolic: ε₁ is negative for one polarisation and positive for another, and in both larger in size than ε₂. The loss matters least at 0.77 eV, where ε is −9.9 + 24i along a, 11 + 9.5i along b and −18 + 16i along c. Its lower end is set by the positive ε₁, and just beyond it ε is 9.4 + 9.7i along b. Its upper end is set by the negative ε₁, and just beyond it ε is −15 + 15i along c."]}, "run_times": {"this_property": ["r²SCAN single point with independent-particle optics (8 atoms, 640 k-points, 320-point k-mesh for the optics, 87 bands, k·p interpolation between the k-points): 48 s on 4 vCPUs (AMD EPYC)."]}}